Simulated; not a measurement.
{"what": "The least recoil energy that knocks Si off a surface, as in sputtering and in the ion step of plasma atomic layer etching", "surface": "Si(111), with one H on each top Si atom, then modified (added HCl: 3 in the cell, or 2.6 per nm²)", "kick": "It's given to the Si atom, and not to the ligands that hang on it, along the outward normal.", "series": "Other records change the material, its ending, the modifier, its coverage, the kicked atoms or the angle.", "method": "Born–Oppenheimer molecular dynamics in plane-wave PAW DFT, with r²SCAN in VASP, a cutoff of 400 eV and no dipole correction. It has a shifted 2×2 mesh, Gaussian smearing of 0.08 eV, whose free energy it follows, and the PAW files Cl, H and Si.", "search": "The kicked atoms are given one common velocity, and the rest start still, at 0 K. Velocity Verlet moves them on VASP's forces, with no thermostat and a time step that keeps each move under about 0.1 Å. As bonds stretch, the electrons are solved again from spin-polarised starts, and a lower state is taken. A trial near the threshold then goes back to about where that state became the lower. The energy that it still gains is added to the outward motion of the kicked atoms and their ligands. A trial ends once the leading atom has turned back, or has come clear, with whatever it carries, by 2.5 Å more than the covalent radii's sum and at least 4 Å, or by 0.8 Å less once it's over the whole slab and pulled by under 0.2 eV/Å. One that does neither in 1.6 ps or 700 steps, or that nears the slab's next image, counts as not leaving. One that is clear counts as leaving if it has energy to spare. That is its kinetic energy along the normal, less the binding that remains and the numerical drift of the total energy, of which a hot molecule, or one with atoms that weren't kicked, is charged only its rise's share. The binding comes from the slab and the fragment calculated apart, each neutral and as it stands. Kicks are tried until one that takes it off and one that doesn't lie within 6%. That assumes that a stronger kick never does less, which can fail where the atom runs into others or can take them with it. Where that seemed likely, a weaker kick was tried too.", "limits": "This is one site and one direction, and counts only the first flight. What leaves is taken to be neutral, and the electrons stay in their lowest state that was found. Their total spin is free to change, which a real flight may be too quick for, and would then cost more. There are no vibrations, which would spread the threshold, and no spin–orbit coupling, which would lower it for a heavy open-shell atom. It isn't the ion energy at which sputtering begins, since an ion passes on only part of its energy, and that has to be turned outwards.", "check_against_measurements": "Three thresholds in r²SCAN were checked against electron-beam damage. A threshold's largest part is the energy to free an atom, which was checked by 24 elements' cohesive energies, without zero-point or spin–orbit terms. In r²SCAN those are a mean of 0.36 eV (6%) off, and the differences between elements 0.51 eV (25%), of which 94% have the right sign. The three thresholds meet the marks that were set beforehand, but those differences miss theirs, of 20%, so a comparison between elemental solids is rough. Si's own cohesive energy is 4.67 eV, 0.2% over its sublimation enthalpy at 298 K (CODATA, 1989). Its bonds to other elements weren't checked.", "slab": "Cl₃H₂₁Si₅₄, over 115 Å². The slab was cut from the bulk crystal, with 3 bilayers and an H-capped back. The lowest bilayer and its H are held. The modified layer is the lowest, in r²SCAN+rVV10 in our DFT code, of those that learned potentials proposed after 8,599 trial structures. A plasma leaves a layer that is less ordered, and often thicker. Its lattice is r²SCAN+rVV10's, from our DFT code. Its free atoms were relaxed in r²SCAN in VASP, to a largest force of 0.04 eV/Å.", "threshold_in_r²SCAN": {"eV": 4.61, "between_eV": [4.522, 4.707], "found": "as the middle of those two kicks, to within 2.0%", "the_Si_leaves_just_above_it_as": "SiCl₃"}, "the_kicked_atoms": {"about": "In r²SCAN, before the kick. Bonds are judged by distance, up to 1.25 times the covalent radii's sum, but none is counted between a compound's cations, and only one for an H on a non-metal. Bader's charges scatter by about 0.1 e between like atoms, and divide a bond between the host's own atoms unreliably.", "kicked_mass_Da": 28.1, "depth_of_the_Si_under_the_highest_atom_Å": 0.82, "bonds_to_the_rest_Å": {"Si–Si": [2.34], "Si–Cl": [2.05, 2.05, 2.05]}, "Bader_charges_e": {"the_kicked_Si": 1.85, "mean_of_the_atoms_that_hold_it": {"Cl": -0.73, "Si": 0.08}}, "the_slab's_gap_on_these_k_points_eV": 1.59}, "frozen_removal_energy": {"about": "The energy to take the kicked atoms far away with every atom frozen, theirs and the slab's, as single points on the r²SCAN structure. The slab and the free atoms are each neutral, and each the lowest that a few starting spins led to. The other methods start from r²SCAN's electronic states, and only rVV10 has long-range dispersion. Nothing relaxes, so it's more than a desorption energy.", "eV": {"r²SCAN": 12.29, "r²SCAN+rVV10": 12.42, "PBEsol": 12.32, "RPBE": 11.17, "HSE06": 12.57}, "the_methods": "agree that it costs energy", "spread_eV": 1.4, "spread_%_of_r²SCAN's": 11.4, "moments_in_r²SCAN_μB": {"free Si": 2, "the slab that is left": 1.9}}, "trials_in_r²SCAN": [{"kick_eV": 3.554, "outcome": "the Si turned back", "after_fs": 183, "steps_calculated": 84, "highest_rise_of_its_centre_with_any_ligands_still_near_it_Å": 0.86, "drift_of_the_total_energy_%_of_the_kick": 5.5}, {"kick_eV": 4.173, "outcome": "the Si turned back", "after_fs": 189, "steps_calculated": 87, "highest_rise_of_its_centre_with_any_ligands_still_near_it_Å": 0.96, "drift_of_the_total_energy_%_of_the_kick": 4.7}, {"kick_eV": 4.522, "outcome": "the Si turned back", "after_fs": 195, "steps_calculated": 91, "highest_rise_of_its_centre_with_any_ligands_still_near_it_Å": 1.01, "gained_by_changes_of_spin_state_eV": 0.03, "drift_of_the_total_energy_%_of_the_kick": 4.5}, {"kick_eV": 4.707, "outcome": "SiCl₃ leaves", "after_fs": 87, "steps_calculated": 44, "highest_rise_of_its_centre_with_any_ligands_still_near_it_Å": 0.88, "kinetic_energy_along_the_normal_eV": 0.69, "binding_that_remains_eV": 0.12, "spare_eV": 0.56, "gained_by_changes_of_spin_state_eV": 0.02, "drift_of_the_total_energy_%_of_the_kick": 1.2}, {"kick_eV": 4.9, "outcome": "SiCl₃ leaves", "after_fs": 84, "steps_calculated": 45, "highest_rise_of_its_centre_with_any_ligands_still_near_it_Å": 0.91, "kinetic_energy_along_the_normal_eV": 0.8, "binding_that_remains_eV": 0.14, "spare_eV": 0.65, "gained_by_changes_of_spin_state_eV": 0.04, "drift_of_the_total_energy_%_of_the_kick": 1.1}, {"kick_eV": 6.756, "outcome": "SiCl₃ leaves", "after_fs": 184, "steps_calculated": 90, "highest_rise_of_its_centre_with_any_ligands_still_near_it_Å": 2.07, "kinetic_energy_along_the_normal_eV": 0.48, "gained_by_changes_of_spin_state_eV": 0.11, "drift_of_the_total_energy_%_of_the_kick": 2.9}, {"kick_eV": 9.315, "outcome": "SiCl₃ leaves", "after_fs": 104, "steps_calculated": 59, "highest_rise_of_its_centre_with_any_ligands_still_near_it_Å": 1.54, "drift_of_the_total_energy_%_of_the_kick": 2.3}, {"kick_eV": 11.54, "outcome": "SiCl₃ leaves", "after_fs": 103, "steps_calculated": 64, "highest_rise_of_its_centre_with_any_ligands_still_near_it_Å": 1.63, "drift_of_the_total_energy_%_of_the_kick": 1.4}, {"kick_eV": 12.84, "outcome": "SiCl₃ leaves", "after_fs": 113, "steps_calculated": 71, "highest_rise_of_its_centre_with_any_ligands_still_near_it_Å": 1.87, "kinetic_energy_along_the_normal_eV": 1.28, "binding_that_remains_eV": 0.23, "spare_eV": 1.01, "gained_by_changes_of_spin_state_eV": 0.02, "drift_of_the_total_energy_%_of_the_kick": 1.3}, {"kick_eV": 13.55, "outcome": "SiCl₃ leaves", "after_fs": 129, "steps_calculated": 79, "highest_rise_of_its_centre_with_any_ligands_still_near_it_Å": 2.15, "kinetic_energy_along_the_normal_eV": 1.33, "binding_that_remains_eV": 0.41, "spare_eV": 0.89, "gained_by_changes_of_spin_state_eV": 0.03, "drift_of_the_total_energy_%_of_the_kick": 0.5}, {"kick_eV": 14.3, "outcome": "Si leaves", "after_fs": 154, "steps_calculated": 92, "highest_rise_of_its_centre_with_any_ligands_still_near_it_Å": 6.28, "kinetic_energy_along_the_normal_eV": 0.33, "binding_that_remains_eV": 0.17, "spare_eV": 0.01, "gained_by_changes_of_spin_state_eV": 0.05, "drift_of_the_total_energy_%_of_the_kick": 1.0}, {"kick_eV": 17.51, "outcome": "Si leaves", "after_fs": 70, "steps_calculated": 64, "highest_rise_of_its_centre_with_any_ligands_still_near_it_Å": 5.46, "kinetic_energy_along_the_normal_eV": 4.55, "binding_that_remains_eV": 0.34, "spare_eV": 4.1, "gained_by_changes_of_spin_state_eV": 0.05, "drift_of_the_total_energy_%_of_the_kick": 0.6}], "the_slowest_flight_that_left": {"about": "In r²SCAN, after the kick of 4.707 eV. The rise, the kinetic energy and the pull are along the normal, for the centre of mass of the kicked atoms with any ligands that hung on them, less any that have broken away. Their moment is that within the PAW spheres, which hold only part of it.", "columns": ["fs", "rise_Å", "kinetic_energy_eV", "the_cell's_potential_energy_eV", "pull_back_eV_per_Å", "moment_μB"], "rows": [[49.21, 0.51, 0.68, 3.75, -0.03, 0.51]], "hardest_pull_eV_per_Å": 1.44, "at_a_rise_of_Å": 0.09, "as_SiCl₃_comes_clear": {"angle_from_the_normal_deg": 1, "kinetic_energy_of_its_sideways_motion_eV": 0.0, "kinetic_energy_of_its_rotation_and_vibration_eV": 1.0, "kinetic_energy_of_the_slab_eV": 0.2, "largest_move_of_an_atom_of_the_slab_Å": 0.18}}, "least_energy_of_a_particle_that_could_give_the_kick": {"about": "By the kinematics of one elastic head-on collision, from the r²SCAN threshold. They hold only for one direct hit from behind the atom, as by an electron that has crossed a thin foil, and aren't thresholds for a plasma's ions.", "an_ion_eV": {"He": 10.6, "Ne": 4.74, "Ar": 4.76, "Kr": 6.14, "Xe": 7.95}, "an_electron_keV": 56.0}, "tests_of_the_method": {"The frozen removal energy in r²SCAN on a Γ-centred 3×3 mesh": {"eV": 12.28, "difference_eV": -0.01, "difference_%": -0.1}, "The frozen removal energy in r²SCAN with harder or semicore PAW files at 600 eV": {"eV": 12.29, "difference_eV": 0.0, "difference_%": 0.0}}, "structure": {"about": "In Å, with atoms counted from 0.", "cell": [[11.531, 0.0, 0.0], [-5.766, 9.986, 0.0], [0.0, 0.0, 25.7]], "symbols": ["Si", "Si", "Si", "Si", "Si", "Si", "Si", "Si", "Si", "Si", "Si", "Si", "Si", "Si", "Si", "Si", "Si", "Si", "H", "H", "H", "H", "H", "H", "H", "H", "H", "Si", "Si", "Si", "Si", "Si", "Si", "Si", "Si", "Si", "Si", "Si", "Si", "Si", "Si", "Si", "Si", "Si", "Si", "Si", "Si", "Si", "Si", "Si", "Si", "Si", "Si", "Si", "Si", "Si", "Si", "Si", "Si", "Si", "Si", "H", "H", "H", "H", "H", "Cl", "H", "H", "H", "Cl", "Cl", "H", "H", "Si", "Si", "H", "H"], "positions": [[1.922, 7.767, 3.496], [5.766, 1.11, 3.496], [3.844, 4.438, 3.496], [5.766, 7.767, 3.496], [9.609, 1.11, 3.496], [7.687, 4.438, 3.496], [-1.922, 7.767, 3.496], [1.922, 1.11, 3.496], [0.0, 4.438, 3.496], [0.0, 6.658, 4.28], [3.844, 0.0, 4.28], [1.922, 3.329, 4.28], [3.844, 6.658, 4.28], [7.687, 0.0, 4.28], [5.766, 3.329, 4.28], [-3.844, 6.658, 4.28], [0.0, 0.0, 4.28], [-1.922, 3.329, 4.28], [1.922, 7.767, 2.0], [5.766, 1.11, 2.0], [3.844, 4.438, 2.0], [5.766, 7.767, 2.0], [9.609, 1.11, 2.0], [7.687, 4.438, 2.0], [-1.922, 7.767, 2.0], [1.922, 1.11, 2.0], [0.0, 4.438, 2.0], [3.837, 6.645, 6.625], [7.688, 0.007, 6.628], [5.759, 3.335, 6.632], [-3.835, 6.663, 6.649], [-5.765, 9.97, 6.623], [-1.932, 3.337, 6.627], [-0.005, 6.656, 6.628], [3.846, 0.003, 6.631], [1.922, 3.322, 6.629], [1.909, 5.537, 7.406], [0.007, 8.877, 7.402], [3.843, 2.218, 7.427], [5.768, 5.556, 7.426], [3.841, 8.864, 7.39], [7.683, 2.232, 7.416], [-1.914, 5.54, 7.448], [-3.84, 8.89, 7.437], [-0.012, 2.208, 7.369], [5.749, 5.589, 9.784], [3.869, 8.805, 9.722], [7.656, 2.308, 9.766], [-1.886, 5.525, 9.814], [-3.838, 8.916, 9.794], [1.917, 5.538, 9.747], [0.025, 8.879, 9.741], [3.889, 2.233, 9.779], [3.837, 4.457, 10.528], [1.937, 7.755, 10.508], [5.806, 1.102, 10.528], [7.659, 4.5, 10.544], [5.78, 7.787, 10.544], [0.052, 4.61, 10.833], [-1.898, 7.781, 10.516], [2.162, 1.047, 10.822], [3.93, 10.196, 10.215], [1.941, 7.744, 12.0], [-0.024, 2.198, 8.867], [-1.85, 7.819, 12.003], [0.071, 5.348, 12.135], [9.243, 3.364, 13.594], [2.79, 0.665, 12.126], [5.784, 1.055, 12.016], [3.759, 4.484, 12.016], [7.78, 6.313, 13.702], [5.969, 3.567, 13.653], [8.941, 1.789, 10.277], [5.713, 7.807, 12.033], [0.34, 2.364, 11.552], [7.652, 4.441, 12.885], [-0.909, 1.58, 11.447], [0.636, 2.526, 13.003]], "held_atoms": [0, 1, 2, 3, 4, 5, 6, 7, 8, 9, 10, 11, 12, 13, 14, 15, 16, 17, 18, 19, 20, 21, 22, 23, 24, 25, 26], "kicked_atoms": [75], "direction_of_the_kick": [0, 0, 1], "moves_of_over_0.2_Å_by_the_end_of_the_trial_at_4.707_eV": {"Cl 66": [-0.02, 0.01, 0.57], "Cl 70": [0.0, 0.01, 0.59], "Cl 71": [0.0, 0.01, 0.58], "Si 75": [0.01, -0.02, 2.02]}}, "run_times": ["r²SCAN relaxation in VASP (78 atoms): 274 s on 32 vCPUs (AMD EPYC).", "single point in VASP (r²SCAN), 15 runs (74 to 78 atoms): 75 to 1,347 s each on 32 vCPUs (AMD EPYC, Intel Xeon).", "single points of a free atom or molecule in VASP, in several spin states (r²SCAN), 9 runs (1 to 4 atoms): 33 to 129 s each on 16 vCPUs (AMD EPYC, Intel Xeon).", "a leg of a r²SCAN trajectory in VASP, 23 runs (78 atoms): 412 to 5,244 s each on 32 vCPUs (AMD EPYC, Intel Xeon).", "single points in VASP (r²SCAN, r²SCAN+rVV10, PBEsol, RPBE), 2 runs (77 to 78 atoms): 148 to 461 s each on 32 vCPUs (AMD EPYC).", "single points of a free atom or molecule in VASP, in several spin states (r²SCAN, r²SCAN+rVV10, PBEsol, RPBE) (1 atoms): 51 s on 16 vCPUs (AMD EPYC).", "r²SCAN single point in VASP, with Bader's charges by critic2 (78 atoms): 93 s on 32 vCPUs (AMD EPYC).", "single points in VASP (r²SCAN, HSE06), 2 runs (77 to 78 atoms): 1,070 to 1,982 s each on 32 vCPUs (AMD EPYC, Intel Xeon).", "single points of a free atom or molecule in VASP, in several spin states (r²SCAN, HSE06) (1 atoms): 46 s on 16 vCPUs (AMD EPYC)."]}